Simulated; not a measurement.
{"series": "Capture at the levels of Si_N in wurtzite AlN", "what_changes": "the charge", "about": "These values are gathered from the members' own records, and the series may have further members that aren't given here. A pair of members is compared in the methods that have both. The methods disagree on it if two put it in opposite orders, each by more than any stated margin, and it's otherwise too close to tell if one is within that margin. Signs are counted likewise. A percentage is null where the mean size is within the margin. Agreement between methods doesn't show that they're right.", "quantities": [{"quantity": "the level above the valence band, in eV", "methods_and_checks": ["DFT, in supercells of 120 to 224 sites, with the screened hybrid HSE06, r²SCAN with 1/ε∞ of exact exchange (DD-r²SCAN), the middle-range hybrid HISS and plain r²SCAN. Each has its own band edges and its own curves, along the line between the two charges' minima. A small v is a vacancy. HSE06's levels passed their lab check, missing 55 measured ones, mostly in Si, Ge and GaN, by 0.13 eV on average (10% of the gap), while HISS's and r²SCAN's failed it. HSE06's differences within a host missed by 0.14 eV, nearly their own mean size, its only three in oxides were about 0.4 eV too shallow, and no gate oxide or silicon nitride was checked."], "members": [{"member": "(+5/+4)", "note": "+4 is never the stable charge. Its own record has further notes. In Si_N(+4), Si has left its site.", "HSE06": 2.06, "DD-r²SCAN": 2.47, "HISS": 2.52, "r²SCAN": 1.35}, {"member": "(+4/+3)", "note": "+4 is never the stable charge. +3 is never the stable charge. Its own record has further notes. In Si_N(+4), Si has left its site.", "HSE06": 1.11, "DD-r²SCAN": 1.52, "HISS": 1.55, "r²SCAN": 0.43}, {"member": "(+3/+2)", "note": "+3 is never the stable charge. Its own record has further notes.", "HSE06": 1.42, "DD-r²SCAN": 1.87, "HISS": 1.9, "r²SCAN": 0.76}, {"member": "(+2/+1)", "note": "Its own record has further notes.", "HSE06": 1.66, "DD-r²SCAN": 2.13, "HISS": 2.08, "r²SCAN": 1.14}, {"member": "(+1/0)", "note": "Its own record has further notes.", "HSE06": 2.26, "DD-r²SCAN": 2.77, "HISS": 2.72, "r²SCAN": 1.74}, {"member": "(0/-1)", "HSE06": 2.93, "DD-r²SCAN": 3.48, "HISS": 3.42, "r²SCAN": 2.44}], "agreement": {"margin": 0.03, "all methods": {"on_each_member's_sign": {"agree": 6, "disagree": 0}, "on_each_pair's_order": {"agree": 15, "disagree": 0}}, "DD-r²SCAN against HSE06": {"on_each_member's_sign": {"agree": 6, "disagree": 0}, "on_each_pair's_order": {"agree": 15, "disagree": 0}, "mean_difference": 0.467, "mean_absolute_difference_as_percent_of_the_mean_size": 24.5, "mean_absolute_difference_in_changes_between_members_as_percent_of_their_mean_size": 8.5}, "HISS against HSE06": {"on_each_member's_sign": {"agree": 6, "disagree": 0}, "on_each_pair's_order": {"agree": 15, "disagree": 0}, "mean_difference": 0.458, "mean_absolute_difference_as_percent_of_the_mean_size": 24.0, "mean_absolute_difference_in_changes_between_members_as_percent_of_their_mean_size": 3.9}, "r²SCAN against HSE06": {"on_each_member's_sign": {"agree": 6, "disagree": 0}, "on_each_pair's_order": {"agree": 15, "disagree": 0}, "mean_difference": -0.597, "mean_absolute_difference_as_percent_of_the_mean_size": 31.3, "mean_absolute_difference_in_changes_between_members_as_percent_of_their_mean_size": 14.3}}}, {"quantity": "the mean of the two charges' relaxation energies, in eV", "methods_and_checks": ["DFT, in supercells of 120 to 224 sites, with the screened hybrid HSE06, r²SCAN with 1/ε∞ of exact exchange (DD-r²SCAN), the middle-range hybrid HISS and plain r²SCAN. Each has its own band edges and its own curves, along the line between the two charges' minima. A small v is a vacancy. These missed their lab check: 20 in HSE06, mostly in GaN, were too large by 0.17 eV on average (53% of their mean), as an offset and not a factor, though changes within a host were good to 28%."], "members": [{"member": "(+5/+4)", "note": "+4 is never the stable charge. Its own record has further notes. In Si_N(+4), Si has left its site.", "HSE06": 1.77, "DD-r²SCAN": 1.88, "r²SCAN": 1.72}, {"member": "(+4/+3)", "note": "+4 is never the stable charge. +3 is never the stable charge. Its own record has further notes. In Si_N(+4), Si has left its site.", "HSE06": 1.63, "DD-r²SCAN": 1.71, "HISS": 1.81, "r²SCAN": 1.53}, {"member": "(+3/+2)", "note": "+3 is never the stable charge. Its own record has further notes.", "HSE06": 1.91, "DD-r²SCAN": 1.99, "HISS": 2.13, "r²SCAN": 1.77}, {"member": "(+2/+1)", "note": "Its own record has further notes.", "HSE06": 0.73, "DD-r²SCAN": 0.77, "HISS": 0.8, "r²SCAN": 0.7}, {"member": "(+1/0)", "note": "Its own record has further notes.", "HSE06": 0.77, "DD-r²SCAN": 0.81, "HISS": 0.83, "r²SCAN": 0.74}, {"member": "(0/-1)", "HSE06": 0.69, "DD-r²SCAN": 0.72, "HISS": 0.74, "r²SCAN": 0.68}]}, {"quantity": "the classical barrier to capturing an electron, in eV, where the level is in the gap and the curves give one under 2.5", "methods_and_checks": ["DFT, in supercells of 120 to 224 sites, with the screened hybrid HSE06, r²SCAN with 1/ε∞ of exact exchange (DD-r²SCAN), the middle-range hybrid HISS and plain r²SCAN. Each has its own band edges and its own curves, along the line between the two charges' minima. A small v is a vacancy. These missed their lab check: half of 16 in HSE06 were 0.12 to 2.3 eV where the measured activation energy is under 0.09, so a high one doesn't show that the real capture is slow."], "members": [{"member": "(+5/+4)", "note": "+4 is never the stable charge. Its own record has further notes. In Si_N(+4), Si has left its site. HSE06's is not found, as the level stops moving."}, {"member": "(+4/+3)", "note": "+4 is never the stable charge. +3 is never the stable charge. Its own record has further notes. In Si_N(+4), Si has left its site. HSE06's is not found, as too few points count."}, {"member": "(+3/+2)", "note": "+3 is never the stable charge. Its own record has further notes. HSE06's is over 2.5."}, {"member": "(+2/+1)", "note": "Its own record has further notes. HSE06's is over 2.5."}, {"member": "(+1/0)", "note": "Its own record has further notes. HSE06's and r²SCAN's rest on an extended curve."}, {"member": "(0/-1)"}]}, {"quantity": "the classical barrier to capturing a hole, in eV, where the level is in the gap and the curves give one under 2.5", "methods_and_checks": ["DFT, in supercells of 120 to 224 sites, with the screened hybrid HSE06, r²SCAN with 1/ε∞ of exact exchange (DD-r²SCAN), the middle-range hybrid HISS and plain r²SCAN. Each has its own band edges and its own curves, along the line between the two charges' minima. A small v is a vacancy. These missed their lab check: half of 16 in HSE06 were 0.12 to 2.3 eV where the measured activation energy is under 0.09, so a high one doesn't show that the real capture is slow."], "members": [{"member": "(+5/+4)", "note": "+4 is never the stable charge. Its own record has further notes. In Si_N(+4), Si has left its site.", "HSE06": 0.01, "DD-r²SCAN": 0.04, "HISS": 0.03}, {"member": "(+4/+3)", "note": "+4 is never the stable charge. +3 is never the stable charge. Its own record has further notes. In Si_N(+4), Si has left its site. DD-r²SCAN's and HISS's rest on an extended curve.", "HSE06": 0.02, "DD-r²SCAN": 0.02, "HISS": 0.01}, {"member": "(+3/+2)", "note": "+3 is never the stable charge. Its own record has further notes.", "HSE06": 0.01, "DD-r²SCAN": 0.05, "HISS": 0.01}, {"member": "(+2/+1)", "note": "Its own record has further notes.", "r²SCAN": 0.09}, {"member": "(+1/0)", "note": "Its own record has further notes. HSE06's, DD-r²SCAN's, HISS's and r²SCAN's rest on an extended curve."}, {"member": "(0/-1)", "note": "HSE06's and r²SCAN's rest on an extended curve."}]}]}